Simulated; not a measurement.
{"formula": "Y2BiO2", "space_group": "I4/mmm", "property": "phonon spectrum", "method": {"name": "harmonic phonons by finite displacements in r²SCAN", "program": "Our DFT code for the forces and phonopy 4.13 for the interpolation, with our own scripts for the force constants and sums", "known_error": "In our tests of r²SCAN, 11 of 136 crystals with a measured structure had an imaginary mode, and in 7 crystals whose lowest mode was at 20i to 73i cm⁻¹, VASP's lay within 9 cm⁻¹ of it."}, "notes": ["The electrons are smeared by 0.15 eV, which weakens any anomaly that comes from the Fermi surface.", "The zone's boundary is listed only where a wave doubles the cell.", "The k-points can move a metal's low modes far: in our tests a denser mesh raised one by half in one metal, and made a large imaginary one real in another.", "A negative frequency is an imaginary one.", "Wavevectors q are in the reciprocal axes of the conventional cell.", "The vibrations are calculated without spin–orbit coupling, which can shift them with such heavy atoms."], "caution": "Some of these results are doubtful; see the notes after them.", "structure": {"cell": {"a": 3.869, "c": 13.49}, "sites": [["Y", "4e", 0, 0, 0.3314], ["Bi", "2a", 0, 0, 0], ["O", "4d", 0, 0.5, 0.25]], "relaxed_in": "r²SCAN", "starting_structure": "a calculated one from the Materials Project"}, "values": {"has_imaginary_modes": null, "highest_frequency_cm-1": 607, "optical_frequencies_at_gamma_cm-1": [59, 59, 110, 164, 164, 251, 349, 388, 388, 443, 537, 537], "frequencies_at_zone_boundary_cm-1": {"q = (0, 0, 1)": [39, 39, 42, 42, 81, 81, 163, 163, 246, 352, 390, 390, 507, 537, 537], "q = (1/2, 0, 1/2)": [51, 54, 86, 115, 116, 135, 136, 239, 247, 370, 380, 468, 469, 526, 535], "q = (1/2, 1/2, 0)": [64, 66, 94, 143, 149, 169, 169, 265, 268, 338, 341, 350, 350, 601, 607]}, "dispersion_cm-1": {"(ζ, 0, 0)": {"ζ = 0": [0, 0, 0, 59, 59, 110, 164, 164, 251, 349, 388, 388, 443, 537, 537], "ζ = 1/4*": [30, 37, 50, 102, 104, 112, 155, 204, 240, 350, 416, 423, 461, 516, 548], "ζ = 1/2": [52, 54, 86, 110, 121, 135, 136, 238, 247, 375, 375, 469, 469, 530, 531], "ζ = 3/4*": [24, 34, 73, 91, 99, 112, 154, 211, 236, 353, 419, 450, 455, 514, 546], "ζ = 1": [39, 39, 42, 42, 81, 81, 163, 163, 246, 352, 390, 390, 507, 537, 537]}, "(ζ, ζ, 0)": {"ζ = 0": [0, 0, 0, 59, 59, 110, 164, 164, 251, 349, 388, 388, 443, 537, 537], "ζ = 1/8*": [10, 33, 35, 67, 106, 106, 168, 181, 244, 347, 383, 428, 454, 518, 551], "ζ = 5/24*": [-13, 33, 58, 88, 103, 139, 173, 206, 242, 344, 376, 407, 484, 526, 568], "ζ = 1/4": [5, 35, 70, 99, 103, 146, 174, 220, 246, 343, 371, 396, 462, 556, 576], "ζ = 3/8*": [48, 55, 91, 125, 130, 158, 175, 254, 261, 339, 357, 359, 389, 595, 601], "ζ = 1/2": [64, 66, 94, 143, 149, 169, 169, 265, 268, 338, 341, 350, 350, 601, 607]}, "(0, 0, ζ)": {"ζ = 0": [0, 0, 0, 59, 59, 110, 164, 164, 251, 349, 388, 388, 443, 537, 537], "ζ = 1/4*": [11, 11, 25, 57, 57, 108, 163, 163, 250, 350, 388, 388, 458, 537, 537], "ζ = 1/2": [22, 22, 46, 54, 54, 103, 163, 163, 248, 350, 389, 389, 485, 537, 537], "ζ = 3/4*": [32, 32, 48, 48, 65, 94, 163, 163, 246, 351, 389, 389, 503, 537, 537], "ζ = 1": [39, 39, 42, 42, 81, 81, 163, 163, 246, 352, 390, 390, 507, 537, 537]}}, "density_of_states": {"bin_width_cm-1": 40, "percent_of_modes": [7, 10, 14, 10, 6, 5, 8, 0, 8, 8, 5, 4, 3, 5, 5, 1], "percent_imaginary": 0.1}, "mean_frequency_cm-1": null, "zero_point_energy_meV_per_atom": null, "vibrational_entropy_J_per_K_mol_atoms": null, "isochoric_heat_capacity_J_per_K_mol_atoms": null}, "ground_state": {"method": "r²SCAN", "program": "our DFT code", "energy_above_hull_meV_per_atom": 0, "magnetic_order": "none"}, "notes_on_the_results": {"notes": ["The force constants are from frozen waves at 10 distinct wavevectors, on a superlattice that is at least 10 Å across. One more wave was calculated, where the interpolation was imaginary.", "It isn't settled whether any mode is imaginary. The lowest calculated mode is 14i cm⁻¹ at q = (1/5, 1/5, 0). That mode's stiffness is within the calculation's noise of zero. It has 98% of its kinetic energy on Bi, and moves the atoms mostly perpendicular to c. Bi moves furthest.", "The sums over the modes don't count as values, since they need every mode to be real, which is in doubt. With every imaginary mode taken as a real one of the same size, the sums over the zone give a mean frequency of 256 cm⁻¹, a zero-point energy of 47.6 meV per atom, and at 298 K an entropy of 30.0 and a heat capacity of 21.2 J/(K·mol of atoms). The lowest gap in the spectrum runs from 268 to 338 cm⁻¹.", "It's calculated as a metal, without LO–TO splitting, so if the real crystal has a gap, the top of each band of modes may be too low.", "The dispersion's lines are in the reciprocal axes of the conventional cell, and run from Γ up to the wave that doubles the primitive cell. A point with * is interpolated, which is least sure for the lowest branches, and can make a real mode imaginary. Here the interpolation may well make the lowest modes too soft."]}, "run_times": {"this_property": ["Our DFT code, r²SCAN single point, 2 runs (5 atoms): 13 s (1,024 k-points) and 14 s (1,125 k-points) on 4 vCPUs (Intel Xeon).", "Our DFT code, r²SCAN single point, 38 runs: from 17 s (5 atoms, 1,024 k-points) to 3.6 min (25 atoms, 225 k-points) on 16 vCPUs (Intel Xeon), summing to 46 min.", "phonopy, phonon spectrum and thermal properties from given force constants (5 atoms): 1 s on 4 vCPUs (AMD EPYC).", "phonopy, phonon density of states from given force constants (5 atoms): 1 s on 4 vCPUs (AMD EPYC).", "phonopy, phonon dispersion from given force constants (5 atoms): 1 s on 4 vCPUs (AMD EPYC).", "Together these used 12 vCPU-hours."]}}